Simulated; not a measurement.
{"formula": "La3AcH8", "space_group": "Pm-3m", "property": "plasma frequency and Fermi velocity", "method": {"name": "r²SCAN", "program": "The DFT code and BoltzTraP2 26.3.1", "known_error": "In our tests on 28 metals, its plasma frequencies missed the measured ones by 13% in the median and were mostly too high, most of all in the magnets Fe and FeSn, at 1.7 and 2.6 times the measured."}, "notes": ["BoltzTraP2 interpolated the bands from 140 irreducible k-points. The sums over the Fermi surface are at 300 K, without spin–orbit coupling. The plasma frequency is Drude's, unscreened. All electrons are taken to have one mean free path λ, which isn't calculated. Correlations that make electrons heavier are left out."], "structure": {"cell": {"a": 5.728}, "sites": [["La", "3c", 0, 0.5, 0.5], ["Ac", "1a", 0, 0, 0], ["H", "8g", 0.2565, 0.2565, 0.2565]], "relaxed_in": "r²SCAN", "starting_structure": "a calculated one from the Alexandria database"}, "values": {"plasma_frequency_eV": 3.9, "rms_fermi_velocity_1e5_m_per_s": 5.48, "resistivity_times_mean_free_path_1e-16_ohm_m2": 18.0}, "ground_state": {"method": "r²SCAN", "program": "dft", "energy_above_hull_meV_per_atom": 3, "magnetic_order": "none"}, "notes_on_the_results": {"notes": ["On their own k-mesh, these sums have 0.30 states per eV and atom at the Fermi level."]}, "run_times": {"this_property": ["r²SCAN single point with band energies, 2 runs (12 atoms, 256 k-points): 6 s (bands at 28 k-points) and 7 s (bands at 55 k-points) on 4 vCPUs (AMD EPYC).", "r²SCAN single point with band energies, 3 runs (12 atoms, 256 k-points): from 6 s (bands at 140 k-points) to 25 s (bands at 320 k-points) on 16 vCPUs, summing to 43 s.", "BoltzTraP2, band interpolation and Boltzmann transport, 3 runs (12 atoms, 4 bands): from 3 s (55 irreducible k-points) to 4 s (140 irreducible k-points) on 4 vCPUs (AMD EPYC), summing to 11 s.", "Together these used 13 vCPU-minutes."]}}